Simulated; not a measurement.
{"material": "amorphous Ta₅₈Y₃₇Hf₅ oxide", "nominal_atomic_percent": {"Hf": 1.61, "O": 67.79, "Ta": 18.68, "Y": 11.92}, "how_its_cells_were_made": "The learned potential PET-MAD-S 1.6 cooled 6 melts of about 100 atoms (starting temperature 4200 to 4500 K) at 93 to 99 K/ps, with its pressure corrected to DFT's, to 45% of their starting temperature, and then to 300 K in a few ps. VASP, in r²SCAN+rVV10 without spin, then relaxed each glass's atoms and volume at 0 K. Springs kept the hot anions from pairing. So fast a quench leaves more disorder than a real glass has, and the composition may really crystallise or unmix.", "cell": "Number 2 of 6. One cell's values scatter about the glass's.", "atoms_in_the_cell": {"Hf": 1, "O": 70, "Ta": 20, "Y": 12}, "structure": {"method": "A learned potential's quench, last relaxed in r²SCAN+rVV10 by our DFT code.", "cubic_cell_side_angstrom": 11.325, "positions_angstrom": {"Hf": [[5.23, 6.37, 4.85]], "O": [[0.48, 0.27, 7.34], [10.38, 9.18, 8.36], [10.78, 9.85, 5.94], [8.04, 10.67, 5.25], [8.8, 4.03, 2.76], [3.51, 7.61, 4.9], [3.42, 8.22, 9.29], [9.07, 7.9, 10.09], [2.38, 0.96, 9.16], [0.85, 11.0, 2.57], [1.1, 9.86, 9.43], [2.41, 3.3, 10.39], [3.75, 2.4, 3.91], [4.29, 5.39, 6.34], [3.9, 9.95, 3.11], [9.57, 6.66, 1.63], [0.81, 3.32, 3.54], [0.44, 8.02, 11.28], [2.12, 5.39, 8.11], [7.51, 8.68, 2.75], [7.99, 3.76, 10.45], [10.46, 9.2, 3.79], [0.62, 7.74, 7.04], [9.66, 5.9, 7.88], [3.83, 4.45, 1.6], [2.54, 10.8, 0.01], [6.59, 4.81, 1.2], [4.51, 1.25, 11.25], [6.63, 1.17, 9.67], [2.66, 2.05, 1.6], [6.0, 4.51, 4.07], [7.16, 6.2, 9.31], [3.55, 7.34, 1.05], [9.86, 0.66, 3.92], [1.77, 10.02, 5.07], [7.84, 10.48, 7.97], [7.14, 9.74, 10.41], [10.29, 2.84, 8.63], [6.64, 8.1, 7.79], [4.59, 5.74, 10.54], [1.08, 5.54, 1.94], [2.69, 10.14, 7.55], [5.23, 6.79, 2.85], [1.6, 3.0, 6.75], [9.74, 9.53, 1.25], [6.09, 11.0, 1.43], [7.39, 1.61, 6.77], [0.07, 4.9, 5.38], [9.85, 2.42, 5.81], [4.79, 1.7, 7.16], [7.73, 4.29, 7.73], [6.18, 8.22, 5.05], [7.27, 2.01, 4.02], [9.86, 10.99, 10.27], [0.92, 7.41, 4.56], [6.28, 7.31, 0.46], [0.58, 1.19, 11.29], [4.67, 9.56, 11.09], [5.67, 10.49, 6.56], [6.07, 2.4, 1.67], [1.08, 1.19, 4.99], [1.9, 5.99, 10.6], [2.95, 5.06, 4.12], [10.1, 5.34, 10.28], [1.58, 8.45, 2.26], [8.76, 7.98, 6.45], [4.71, 3.84, 8.92], [9.58, 6.92, 4.18], [6.81, 5.86, 6.1], [4.84, 10.86, 9.03]], "Ta": [[2.43, 1.47, 11.09], [3.1, 10.0, 9.56], [4.94, 5.93, 1.17], [0.78, 9.73, 7.47], [8.87, 9.67, 9.44], [7.01, 3.59, 2.82], [10.62, 7.98, 5.38], [3.09, 4.83, 9.54], [7.12, 9.26, 6.22], [0.12, 11.04, 4.21], [9.17, 4.21, 9.03], [6.15, 0.52, 7.79], [1.68, 6.96, 0.91], [2.68, 3.63, 3.01], [8.46, 1.2, 5.17], [9.26, 8.32, 2.51], [0.31, 3.01, 5.45], [5.84, 11.07, 10.89], [2.54, 8.83, 3.86], [7.83, 6.45, 7.54]], "Y": [[4.45, 0.96, 2.34], [8.22, 6.07, 0.02], [5.94, 3.13, 10.77], [10.62, 5.23, 3.17], [2.62, 1.03, 6.88], [11.11, 7.07, 9.33], [5.57, 7.81, 9.76], [11.23, 1.07, 9.24], [5.54, 8.88, 1.95], [0.32, 10.22, 0.53], [5.69, 3.84, 6.91], [2.1, 5.99, 5.98]]}}, "density": {"method": "The volume that VASP's r²SCAN+rVV10 gave after the learned potential's quench.", "known_error": "It was 4% from the measured density (root mean square) in 45 oxide glasses and dense films.", "g_per_cm3": 6.84}, "thermal_conductivity": {"method": "Calculated by the harmonic theory of Allen and Feldman, in r²SCAN+rVV10 without spin, by our plane-wave PAW DFT code. That relaxed the cell's atoms again at its volume, to 0.003 eV/Å, and found its force constants by perturbation theory, at 500 eV and Γ. They were interpolated to 4×4×4 wavevectors, with the long-ranged forces of the Born charges. A mode's diffusivity sums its couplings to the others by the heat flux, and we gave that sum's delta function a Gaussian's standard deviation of 1 meV, which is four spacings of the lower half of the modes. The modes have Bose–Einstein statistics, and the structure is frozen at every temperature. Anharmonicity, the long free paths of sound waves, any electrons' heat and a film's interfaces are left out.", "known_error": "It usually reads low, and it failed its check on films. For about 55 bulk oxide glasses at room temperature, it gave a median 0.8 of the measured value, and 0.65 to 1.1 for eight in ten. About a quarter of those were measured as diffusivities, which we multiplied by our own heat capacities. For 19 oxide and nitride films the median was 0.8 too, but that range was 0.5 to 1.6, and it predicted the changes between one laboratory's films no better than assuming none. In–Zn and In–Ga–Zn oxides read 0.45 to 0.75, and no oxide of Hf or Zr could be checked. Other temperatures are nearly unchecked, and the cold values can be much lower still, as Si₃N₄'s was at 100 K.", "at_300_k_w_per_m_k": 0.691, "along_x_y_and_z_at_300_k_w_per_m_k": [0.678, 0.724, 0.672], "by_temperature_w_per_m_k": {"100 K": 0.378, "150 K": 0.499, "200 K": 0.585, "250 K": 0.646, "300 K": 0.691, "400 K": 0.748, "500 K": 0.781, "600 K": 0.801}}, "dielectric_response": {"method": "Perturbation theory in r²SCAN+rVV10 by our DFT code, on a shifted 2×2×2 mesh, with the ions' part from the harmonic modes at Γ. One soft mode can dominate that part in a cell.", "known_error": "These weren't themselves checked against measurements. In 356 oxide cells both constants were a median 2% above those of a method in VASP, whose static constant erred by about 25% against measured oxides. That one was 1.6 to 1.8 times too high for five of nine films with much La or Zr, and only 0.4 to 0.6 of the four highest measured constants, those of Nb₂O₅, SrTa₂O₆, LaLuO₃ and a bismuth borate.", "electronic_dielectric_constant": 3.98, "static_dielectric_constant": 17.9, "mean_born_charges_e": {"Hf": 5.67, "O": -2.36, "Ta": 5.57, "Y": 3.99}}, "run_times": ["r²SCAN+rVV10 relaxation, perturbation theory with a field and Allen–Feldman sums in our DFT code (103 atoms): 754 s on 16 vCPUs (AMD EPYC)."]}